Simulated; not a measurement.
{"material": "amorphous Fe₆₅Si₃₅", "nominal_atomic_percent": {"Fe": 65.0, "Si": 35.0}, "how_its_cells_were_made": "The learned potential PET-OMat-S 1.0 cooled 4 melts of about 100 atoms (starting temperature 1700 K) at 18 K/ps, with its pressure corrected to DFT's, to 45% of their starting temperature, and then to 300 K in a few ps. VASP, in r²SCAN at one k-point, with collinear spin from a ferromagnetic start, then relaxed each glass's atoms and volume at 0 K. So fast a quench leaves more disorder than a real glass has, and the composition may really crystallise or unmix.", "cell": "Number 4 of 4. One cell's values scatter about the glass's.", "atoms_in_the_cell": {"Fe": 65, "Si": 35}, "structure": {"method": "A learned potential's quench, relaxed in r²SCAN by VASP.", "cubic_cell_side_angstrom": 10.551, "positions_angstrom": {"Fe": [[8.1, 6.93, 10.25], [6.58, 0.84, 8.58], [8.54, 2.23, 9.39], [5.7, 7.91, 0.45], [8.14, 9.78, 6.64], [7.62, 3.44, 1.26], [9.92, 10.18, 3.22], [7.71, 5.69, 7.97], [2.33, 10.35, 9.88], [0.38, 4.66, 0.9], [4.02, 0.55, 4.24], [9.08, 8.36, 1.6], [4.31, 8.31, 8.92], [2.06, 6.8, 2.08], [2.09, 2.56, 0.34], [6.39, 2.4, 3.42], [9.2, 3.79, 3.21], [2.61, 4.6, 4.17], [3.8, 6.4, 0.01], [10.18, 1.94, 4.45], [4.92, 4.57, 3.41], [6.22, 1.29, 6.0], [5.15, 8.89, 2.82], [4.13, 4.03, 9.71], [0.26, 4.16, 5.2], [3.51, 6.98, 4.19], [2.59, 0.69, 6.44], [1.07, 9.04, 1.57], [8.16, 0.55, 4.65], [8.87, 6.24, 4.12], [9.32, 0.17, 0.79], [10.3, 5.91, 9.01], [0.41, 3.45, 9.18], [6.94, 8.26, 8.58], [1.7, 9.01, 5.42], [9.96, 2.53, 0.83], [6.94, 1.22, 0.53], [4.12, 9.18, 5.63], [6.09, 5.33, 0.83], [7.27, 10.1, 2.39], [4.41, 1.69, 10.31], [5.34, 4.56, 7.6], [3.14, 0.09, 1.62], [9.87, 8.31, 5.66], [3.38, 5.92, 8.17], [6.02, 6.97, 4.37], [1.61, 0.39, 3.78], [8.08, 8.56, 4.03], [9.06, 1.44, 7.07], [0.96, 7.37, 7.42], [1.07, 6.55, 5.02], [3.42, 2.34, 2.72], [7.19, 3.07, 7.43], [0.28, 9.82, 7.82], [8.82, 5.64, 1.63], [0.8, 2.4, 6.98], [5.41, 7.01, 6.87], [8.72, 10.28, 8.98], [7.07, 5.02, 5.62], [1.85, 7.77, 9.66], [4.22, 0.14, 8.23], [9.62, 6.0, 6.49], [1.07, 3.05, 2.74], [3.05, 3.61, 6.76], [2.99, 4.62, 1.6]], "Si": [[0.46, 5.35, 3.09], [2.5, 9.22, 7.71], [2.58, 2.02, 8.63], [7.11, 4.89, 3.15], [5.22, 0.75, 2.13], [0.93, 0.86, 1.58], [7.11, 7.31, 2.18], [1.99, 5.13, 9.91], [10.51, 0.08, 5.66], [7.46, 9.37, 0.12], [8.83, 4.48, 10.1], [1.24, 5.0, 7.26], [0.08, 6.97, 0.61], [4.57, 6.58, 2.2], [4.5, 2.81, 4.98], [5.82, 9.5, 7.1], [5.16, 3.26, 1.37], [8.57, 1.59, 2.54], [5.05, 10.08, 10.41], [4.84, 2.34, 7.75], [7.66, 7.4, 6.15], [0.05, 7.9, 3.39], [6.38, 3.27, 9.69], [0.18, 1.13, 9.37], [6.19, 9.88, 4.66], [0.02, 9.23, 10.08], [3.02, 7.21, 6.37], [2.02, 2.41, 4.87], [3.36, 8.51, 0.81], [4.45, 5.27, 5.58], [9.4, 3.88, 7.44], [9.24, 7.93, 8.09], [2.8, 8.99, 3.29], [5.72, 6.27, 9.21], [8.09, 2.83, 5.23]]}}, "density": {"method": "The volume that VASP's r²SCAN gave after the learned potential's quench.", "known_error": "Against 31 measured amorphous metals it was 3% high on average, and its root-mean-square error in a change was 9%.", "g_per_cm3": 6.52}}